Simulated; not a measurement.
{"formula": "Ag2CdGeS4", "space_group": "Pmn2_1", "property": "Seebeck coefficient against doping and temperature", "of": {"carriers": "holes"}, "method": {"name": "Boltzmann equation at a constant relaxation time, on HSE06's bands with spin–orbit coupling, as our own script fitted them to its levels and r²SCAN's", "program": "The DFT code and BoltzTraP2 26.3.1"}, "notes": ["BoltzTraP2 interpolated the bands from 109 k-points that symmetry leaves distinct, and misses further points near the edges by about 2 meV.", "Each mass is that of one parabolic band with as many holes and the same conductivity or Seebeck coefficient.", "The values without an axis are for grains of all orientations side by side.", "While one sign of carrier conducts, the coefficient depends on how the relaxation time changes with energy, and not on its length. The second set of values has scattering in proportion to the density of states, which in doped crystals missed measurements by more, nearly always falling short, and sometimes had the wrong sign.", "Doping only moves the Fermi level in the static crystal's bands, which is crude at 10²¹ per cm³. Phonon drag and polarons are left out, and whether the crystal can be so doped or so heated isn't calculated.", "The remaining notes are on the crystal's structure and ground state.", "r²SCAN puts Cu's and Ag's filled d levels too high, so such a compound's gap is typically 0.6 to 1.1 eV too narrow, and can close."], "caution": "Some of these results are doubtful; see the notes after them.", "structure": {"cell": {"a": 7.79, "b": 7.096, "c": 6.656}, "sites": [["Ag", "4b", 0.242, 0.1725, 0], ["Cd", "2a", 0, 0.3583, 0.4812], ["Ge", "2a", 0, 0.6734, 0.9847], ["S", "2a", 0, 0.3809, 0.8657], ["S", "2a", 0, 0.68, 0.319], ["S", "4b", 0.2317, 0.8308, 0.8778]], "relaxed_in": "r²SCAN", "starting_structure": "a calculated one from the Materials Project"}, "values": {"net_doping_per_cm3": [1e+18, 1e+19, 1e+20, 1e+21], "seebeck_coefficient_microvolt_per_K": {"300 K": [505, 311, 148, 62], "600 K": [637, 440, 254, 113], "900 K": [710, 512, 319, 150]}, "seebeck_coefficient_with_scattering_by_density_of_states_microvolt_per_K": {"300 K": [427, 234, 70, 15], "600 K": [536, 339, 154, 39], "900 K": [608, 411, 219, 70]}, "seebeck_coefficient_by_axis_microvolt_per_K": {"a": {"300 K": [498, 304, 142, 63], "600 K": [631, 434, 250, 113], "900 K": [705, 508, 314, 145]}, "b": {"300 K": [522, 328, 162, 56], "600 K": [645, 448, 259, 110], "900 K": [715, 517, 323, 152]}, "c": {"300 K": [521, 327, 161, 62], "600 K": [650, 453, 265, 118], "900 K": [725, 527, 333, 165]}}, "conductivity_over_relaxation_time_1e18_per_ohm_m_s": {"300 K": [0.034, 0.33, 2.9, 20], "600 K": [0.026, 0.25, 2.4, 18], "900 K": [0.021, 0.2, 2.0, 17]}, "conductivity_over_relaxation_time_by_axis_1e18_per_ohm_m_s": {"a": {"300 K": [0.071, 0.7, 5.9, 39], "600 K": [0.051, 0.51, 4.8, 36], "900 K": [0.04, 0.4, 3.9, 32]}, "b": {"300 K": [0.015, 0.15, 1.5, 11], "600 K": [0.013, 0.13, 1.3, 9.7], "900 K": [0.011, 0.11, 1.0, 8.8]}, "c": {"300 K": [0.014, 0.14, 1.4, 11], "600 K": [0.012, 0.12, 1.2, 9.8], "900 K": [0.011, 0.11, 1.0, 9.1]}}, "undoped_seebeck_coefficient_microvolt_per_K": {"900 K": -715}, "undoped_seebeck_coefficient_with_scattering_by_density_of_states_microvolt_per_K": {"900 K": -977}, "undoped_seebeck_coefficient_by_axis_microvolt_per_K": {"a": {"900 K": -487}, "b": {"900 K": -856}, "c": {"900 K": -867}}, "undoped_conductivity_over_relaxation_time_1e18_per_ohm_m_s": {"900 K": 0.0001}, "undoped_conductivity_over_relaxation_time_by_axis_1e18_per_ohm_m_s": {"a": {"900 K": 0.00012}, "b": {"900 K": 9e-05}, "c": {"900 K": 9.4e-05}}, "undoped_carriers_of_each_sign_per_cm3": {"900 K": 700000000000000.0}, "fermi_level_below_the_valence_band_top_eV": {"300 K": [-0.09, -0.02, 0.06, 0.2], "600 K": [-0.24, -0.12, 0.0, 0.18], "900 K": [-0.44, -0.26, -0.07, 0.15]}, "conductivity_mass_in_electron_masses": {"300 K": [0.84, 0.85, 0.96, 1.4], "600 K": [1.1, 1.1, 1.2, 1.5], "900 K": [1.4, 1.4, 1.4, 1.7]}, "seebeck_mass_in_electron_masses": {"300 K": [1.1, 1.1, 1.3, 2.1], "600 K": [1.5, 1.5, 1.6, 2.1], "900 K": [1.8, 1.8, 1.8, 2.0]}, "highest_power_factor_over_relaxation_time_1e10_W_per_m_K2_s": {"300 K": 7.9, "600 K": 24, "900 K": 37}, "doping_at_that_power_factor_per_cm3": {"300 K": 6e+20, "600 K": 8e+20, "900 K": 9e+20}, "seebeck_coefficient_at_that_power_factor_microvolt_per_K": {"300 K": 79, "600 K": 125, "900 K": 155}, "with_a_coefficient_of_at_least_100_microvolt_per_K": {"highest_power_factor_over_relaxation_time_1e10_W_per_m_K2_s": {"300 K": 7.6}, "doping_at_that_power_factor_per_cm3": {"300 K": 3e+20}, "seebeck_coefficient_at_that_power_factor_microvolt_per_K": {"300 K": 101}}, "gap_of_these_bands_eV": 1.75}, "ground_state": {"method": "r²SCAN", "program": "dft", "energy_above_hull_meV_per_atom": 0, "magnetic_order": "none"}, "notes_on_the_results": {"notes": ["The bands are r²SCAN's, corrected by a fit to HSE06's own levels at 38 k-points. Near the edges the fit misses a point that is left out of it by about 4 meV, on average.", "The bands have a gap of 1.75 eV, against a gap of 1.07 eV in r²SCAN with spin–orbit coupling.", "Within 0.3 eV of their top, the valence bands have maxima at Γ (one valley), at Γ (one valley, 0.09 eV lower) and at Γ (one valley, 0.27 eV lower).", "The undoped values hang on the gap, and the coefficient above all on the assumption that electrons and holes have the same relaxation time. At 900 K they hold only for a perfect crystal, since a real one's defects can outnumber so few carriers. At 900 K the coefficient can be tens of μV/K off, since the sums count no state over 18 kT from the Fermi level. At 300 and 600 K the gap is too wide for the sums to give them.", "The highest power factor is sought among the dopings of 10¹⁷ to 10²¹ per cm³ that give the coefficient the carriers' own sign, and leave the Fermi level within 0.5 eV of the gap. At 300 K its coefficient is under 100 μV/K in size, so the carriers' own conduction of heat would leave a poor thermoelectric."], "on_the_method": {"known_error": "In our only tests with gaps over 1 eV in r²SCAN, on three oxides and TiCoSb, whose gaps reach 2.2 eV, it fell short of all 14 measured coefficients, typically by a third."}}, "run_times": {"this_property": ["r²SCAN+SOC single point with band energies, 6 runs (16 atoms, 36 k-points): from 16 s (bands at 4 k-points) to 98 s (bands at 67 k-points) on 16 vCPUs (AMD EPYC), summing to 4.6 min.", "Gaussian-process model of a hybrid's correction to the bands, 3 runs: 1 to 2 s each on 4 vCPUs (AMD EPYC), summing to 5 s.", "HSE06+SOC single point with band energies, 5 runs (16 atoms, 3×3×3 k-mesh, bands at 6 k-points, light settings): 3.5 to 3.9 min each on 32 vCPUs (AMD EPYC), summing to 18 min.", "BoltzTraP2, band interpolation and Boltzmann transport (16 atoms, 18 bands, 109 irreducible k-points): 3 s on 4 vCPUs (AMD EPYC).", "BoltzTraP2, band interpolation and search for valleys (16 atoms, 18 bands, 109 irreducible k-points): 2 s on 4 vCPUs (AMD EPYC).", "Together these used 11 vCPU-hours."]}}